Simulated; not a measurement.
{"subject": "Segregation of H as an interstitial to the coincidence interface of C54 TiSi2(001) with N-terminated TiN(111)", "series": ["Guests as interstitials at the coincidence interface of C54 TiSi2(001) with N-terminated TiN(111), in which the guest changes", "H as an interstitial at the interfaces of TiSi2 (C54), in which the other material or the faces that meet changes"], "method": "Plane-wave PAW r²SCAN, at a cutoff of 510 eV, with no spin–orbit coupling, zero-point energy or entropy. The periodic cell has 253 sites and one guest for every 1.38 nm² of the interface, 12.6 Å from its images. Its size is fixed, and its second interface, whose atoms are held, is 11.9 Å away across the TiSi2. The learned potential PET-MAD proposed forms at the interface from 66 starts. r²SCAN relaxed 9 of those forms, mostly the likeliest to be lowest. The perfect crystal, in a cell of 96 sites, was searched likewise. The potential also started the guest on the host's sites, with that atom pushed into a hole or onto the face, and in further holes. Forms that DFT found lower from those are included. Throughout, the perfect crystal included, the guest is an added atom. It may prefer another sort of site, which isn't compared here. A guest beside a vacancy wasn't tried, and a large one may lie lower there. Nor was it tried on the sites of the TiN or inside that, where it may lie lower. Relaxations ran to 0.015 eV/Å, looser than the program's default, on 4 k-points with a Gaussian smearing of 0.25 eV. Each energy is a single point on 21 k-points, at a smearing of 0.15 eV, with a search for lower electronic states, extrapolated to no smearing. In those the program solves a few k-points and interpolates to the rest, which isn't its default, and the search's trials take a coarser mesh. The other cells' meshes are about as dense. The other methods are such single points on r²SCAN's lowest structures, scaled to their own volume of TiSi2: PBEsol (480 eV, lengths × 0.996) and RPBE (480 eV, lengths × 1.0114). Neighbours are an element's atoms up to 1.25 times as far as its nearest. A segregation energy is a form's energy less that of the guest's lowest form in the perfect crystal, so a negative one means that the interface binds it. Whether the guest would dissolve or precipitate isn't tested.", "known_errors": "In our tests on 6 cases at interfaces, twice the area moved the lowest segregation energy by 0.04 eV on average (8% of the mean size, and at most 0.11 eV), and the change in the work of separation by 0.07 eV on average (8% of the mean size, and at most 0.18 eV). Harder searches on other potentials found a form over 0.05 eV lower, in the bulk or at the interface, in none of 20 random cases, and on the faces in 4 of 20. None of those tests had a compound wire or SiO2. An added guest in a conducting compound has many forms. ", "lab_check": "Too few measurements could be compared to pass or fail our segregation energies at interfaces. Against the only one, a loosely measured enthalpy at Al's interface with Al₂O₃, r²SCAN bound the guest too weakly, by 57% of the measured size.", "clean_interface": {"method": "r²SCAN", "surface_cells_of_wire_and_partner": [7, 19], "angle_between_their_shortest_lattice_vectors_deg": 4.2, "wire_strain_percent": 0, "partner_principal_strains_percent": [-3.1, -3.6], "wire_thickness_A": 11.9, "partner_thickness_A": 9.1, "wire_atoms_in_a_full_layer": 21, "wire_atoms_added_at_the_interface": -6, "wires_outer_layers": [{"atoms": 15, "spacing_from_the_partners_first_layer_A": 1.25}], "pairs_across_the_interface": {"Si-N": {"shortest_A": 1.71, "within_2.18_A": {"pairs_per_nm2": 8.7, "mean_A": 1.79}}, "Si-Ti": {"shortest_A": 2.63, "within_3.25_A": {"pairs_per_nm2": 7.3, "mean_A": 2.9}}, "Ti-N": {"shortest_A": 1.96, "within_2.77_A": {"pairs_per_nm2": 17.4, "mean_A": 2.04}}, "Ti-Ti": {"shortest_A": 2.81, "within_3.84_A": {"pairs_per_nm2": 17.4, "mean_A": 2.94}}}, "parted_face": "The faces keep the interface's own arrangement or number of atoms, so they aren't both perfect.", "work_of_adhesion_against_a_perfect_face_J_m2": 3.46, "work_of_parting_one_layer_within_the_wire_J_m2": 2.88, "doubts": ["Some of these results are doubtful; see the notes after them."], "found_by": "learned potentials' searches over translations and the number of the wire's formula units, with the lowest forms relaxed in r²SCAN. The orientation and termination were chosen, and the interface was kept sharp.", "antisites": "The clean interface already has Ti on a site of the crystal's Si (0.5 Å from the plane) and Si on sites of the crystal's Ti (2.7 to 3.0 Å from the plane). Sites here are named by their atoms in the clean cell. So a guest or vacancy in such an atom's place is really on the other sublattice, and its binding includes that antisite's removal, while the other element in its place restores the crystal's order.", "notes_on_the_results": {"doubts": ["At this strain the bare N-terminated face is metastable. "]}}, "in_the_perfect_crystal": [{"form": "interstitial", "r²SCAN": {"nearest_site_of_the_clean_cell_A": 1.62, "guest_to_neighbours_A": {"Si": [1.79, 1.82], "Ti": [1.82, 1.85]}, "guest_Voronoi_volume_A3": 8.0, "largest_move_of_the_host_A": 0.18, "guest_Bader_charge_e": -0.68}}], "at_the_interface": [{"form": "interstitial, 1.2 Å from the plane", "such_places_per_nm2": 0.73, "r²SCAN": {"nearest_site_of_the_clean_cell_A": 1.26, "guest_to_neighbours_A": {"Si": [1.66], "Ti": [1.9, 2.0]}, "guest_Voronoi_volume_A3": 9.5, "largest_move_of_the_host_A": 0.48, "guest_Bader_charge_e": -0.67, "segregation_energy_eV": -0.42}}, {"form": "interstitial, 1.3 Å from the plane", "such_places_per_nm2": 0.73, "r²SCAN": {"nearest_site_of_the_clean_cell_A": 1.84, "guest_to_neighbours_A": {"Ti": [1.81, 1.96], "Si": [1.86, 2.05], "N": [2.49, 2.54, 2.7]}, "guest_Voronoi_volume_A3": 9.9, "largest_move_of_the_host_A": 0.1, "guest_Bader_charge_e": -0.54, "segregation_energy_eV": -0.38}}, {"form": "interstitial, 3.6 Å from the plane", "such_places_per_nm2": 0.73, "r²SCAN": {"nearest_site_of_the_clean_cell_A": 1.59, "guest_to_neighbours_A": {"Si": [1.79, 1.8], "Ti": [1.88]}, "guest_Voronoi_volume_A3": 10.7, "largest_move_of_the_host_A": 0.22, "guest_Bader_charge_e": -0.59, "segregation_energy_eV": -0.35}}, {"form": "interstitial, 1.4 Å from the plane", "such_places_per_nm2": 0.73, "r²SCAN": {"nearest_site_of_the_clean_cell_A": 1.73, "guest_to_neighbours_A": {"Si": [1.79, 2.09], "Ti": [1.85, 1.99]}, "guest_Voronoi_volume_A3": 9.8, "largest_move_of_the_host_A": 0.15, "guest_Bader_charge_e": -0.56, "segregation_energy_eV": -0.32}}, {"form": "interstitial, 1.3 Å from the plane", "such_places_per_nm2": 0.73, "r²SCAN": {"nearest_site_of_the_clean_cell_A": 1.62, "guest_to_neighbours_A": {"Si": [1.75], "Ti": [1.88, 1.89]}, "guest_Voronoi_volume_A3": 10.1, "largest_move_of_the_host_A": 0.16, "guest_Bader_charge_e": -0.62, "segregation_energy_eV": -0.3}}, {"form": "interstitial, 1.3 Å from the plane", "such_places_per_nm2": 0.73, "r²SCAN": {"nearest_site_of_the_clean_cell_A": 1.88, "guest_to_neighbours_A": {"Ti": [1.81, 1.84], "Si": [2.35, 2.39, 2.44, 2.62], "N": [2.49, 2.51, 2.54]}, "guest_Voronoi_volume_A3": 10.2, "largest_move_of_the_host_A": 0.14, "guest_Bader_charge_e": -0.51, "segregation_energy_eV": -0.23}}], "lowest_form": {"segregation_energy_eV": {"r²SCAN": -0.42, "PBEsol": -0.37, "RPBE": -0.42}, "agreement": "The methods agree on the sign. In r²SCAN, PBEsol and RPBE the interface binds the guest. They span 0.05 eV, or 12% of the largest."}, "cohesion": {"method": "The cell is parted between its two materials by 13 Å of vacuum, with a dipole correction, and relaxed. The change in the work of separation is the guest's energy on the faces less that in its lowest form at the interface (Rice and Wang's measure), so a positive one strengthens it and a negative one embrittles it. This is ideal brittle parting, with no plasticity, and it matters only as far as the guest gathers there. r²SCAN relaxed 6 of the potential's forms on the faces. The two materials stay joined at the cell's second interface.", "lab_check": "This sort missed its lab check, of the sign of a guest's effect on adhesion. With the guest in the lowest form that counted on either face, r²SCAN (in some cases r²SCAN+rVV10) had the right sign in 12 of 13 cases where it lowers a measured adhesion, and in 6 of 11 where it raises one (3 of 11 before we found values on oxides' faces unsound, and stopped counting them). With the guest kept on the wire's face those were 9 of 13 and 9 of 11. Most of the measurements are loose, and a bare face can be far more reactive than a real one.", "doubts": ["Some of these results are doubtful; see the notes after them."], "with_the_guest_on_the_face_of_the_wire": {"form": "added, in the outermost plane of the face of TiSi2", "r²SCAN": {"guest_to_neighbours_A": {"Ti": [1.96, 2.01, 2.03]}, "largest_move_of_the_host_A": 0.16, "guest_Bader_charge_e": -0.66, "change_in_work_function_eV": 0.02, "segregation_energy_eV": -1.71}, "change_in_work_of_separation_eV_per_guest": {"r²SCAN": -1.29, "PBEsol": -1.18, "RPBE": -1.2}, "at_this_coverage": {"r²SCAN": {"J_m2": -0.15, "percent_of_the_clean_work": -3.5}}, "agreement": "The methods agree on the sign. In r²SCAN, PBEsol and RPBE it lowers the work of this parting, which isn't the easiest. They span 0.11 eV, or 9% of the largest."}, "with_the_guest_on_the_face_of_the_other_material": {"form": "added, 1.0 Å beyond the outermost plane of the face of TiN", "r²SCAN": {"guest_to_neighbours_A": {"N": [1.02]}, "largest_move_of_the_host_A": 0.07, "guest_Bader_charge_e": 0.46, "change_in_work_function_eV": -0.43, "segregation_energy_eV": -2.08}, "change_in_work_of_separation_eV_per_guest": {"r²SCAN": -1.67, "PBEsol": -1.7, "RPBE": -1.55}, "at_this_coverage": {"r²SCAN": {"J_m2": -0.19, "percent_of_the_clean_work": -4.5}}, "agreement": "The methods agree on the sign. In r²SCAN, PBEsol and RPBE it lowers the work of separation of the interface. They span 0.15 eV, or 9% of the largest."}, "notes_on_the_results": {"doubts": ["Relaxed again without the guest, the host of the form on the TiSi2 ends in another form, 0.11 eV below the clean parted cell in r²SCAN. The guest's energies there count from that host. If it takes that form only once the guest has gone, they're too high by as much.", "In r²SCAN and RPBE, on the faces, the cell without the guest is magnetic, which may be an artefact.", "The clean TiSi2 parts more easily within itself, so this isn't where the joint would break, and its own atoms may also gain by staying on the other face.", "So its faces are metastable, and the value of a guest that disturbs them is unsure by up to about 3.9 eV."]}}, "structure": {"about": "The lowest form at the interface, relaxed in r²SCAN, in Å, from the guest outwards. The interface is normal to z.", "cell": [[11.873, 4.132, 0.0], [2.315, 12.397, 0.0], [0.306, 0.094, 21.004]], "atoms": "H 0.00 0.00 0.00; Si -0.69 -0.91 -1.21; Ti 1.64 -0.81 0.49; Ti 0.49 1.84 0.61; N -1.05 1.09 1.86; N 0.25 -1.60 1.82; Si 1.56 0.60 -1.89; Si -1.01 1.82 -1.52; N 1.80 0.82 1.78; Si -2.52 -1.47 0.19; Ti 0.26 0.07 2.99; Ti -2.40 1.92 0.68; Ti 0.02 -3.17 0.64; Si 1.51 -2.63 -1.45; N -2.66 -1.36 1.91; Ti -3.30 0.30 -1.61; Ti -0.89 0.32 -3.56; Si 1.37 3.29 -1.45; N 3.13 -1.76 1.69; N 0.47 3.46 1.89; Ti -2.54 0.29 3.06; Si 3.55 -0.99 -1.53; Ti -1.25 -2.33 3.01; Si 1.38 -1.14 -3.70; Ti 1.66 -2.47 3.04; Ti -0.99 2.69 3.17; Ti 3.15 -0.09 2.95; Ti 1.90 2.44 3.04; Si 3.04 3.14 0.26; Si -0.87 -2.29 -3.67; Si -0.98 -3.92 -1.82; N -3.98 1.17 1.78; N -1.18 -0.64 4.32; Si -0.75 4.41 0.96; Si 1.61 1.98 -3.80; N -1.38 -4.00 1.80; Ti 2.97 -3.51 0.63; Si -3.70 -2.20 -1.75; N -2.24 3.65 1.84; Si -3.22 3.02 -1.50; N 0.42 1.74 4.33; Si -4.66 0.12 0.51; N 1.70 -0.83 4.29; Si 4.06 1.95 -1.45; N 1.46 -4.13 1.80; Ti -0.95 4.52 -1.50; Si -0.96 3.11 -3.64; Ti 4.77 -1.06 0.68; N 3.40 3.19 1.95; Si -3.32 -0.95 -3.80; N 4.80 0.64 1.80; Si -3.25 1.80 -3.72; Ti 3.80 0.43 -3.64; N -2.47 1.97 4.32; N 0.12 -3.22 4.29; Si -3.96 -3.69 0.23; Ti 1.43 -3.79 -3.69; Ti -4.15 -2.09 3.04; N 3.31 1.53 4.28; Ti -3.88 2.91 3.00; Ti 0.06 -4.88 3.04; Si 0.32 -0.25 -5.74; Ti 0.21 -1.58 5.56; Si 3.83 -2.37 -3.66; Ti -1.06 1.03 5.61; Si 5.56 1.60 0.53; N -5.53 -1.18 1.45; Ti -1.60 -5.62 0.63; N -4.08 -0.42 4.26; Ti 1.82 0.79 5.59; N -2.78 -3.03 4.29; Si 4.46 -3.67 -1.52; N -4.23 -3.76 1.92; Ti 0.75 5.06 3.14; Ti 1.44 4.52 -3.72; Ti 4.46 -2.69 3.08; Ti 4.78 2.26 3.08; Ti -3.26 -3.77 -3.66; Ti 3.82 4.60 -1.65; Si 1.49 5.81 -1.58; N -0.80 4.37 4.35; Si 3.82 3.17 -3.78; N 2.97 -3.45 4.30; Ti -2.82 -4.71 3.02; Si -2.11 1.03 -5.83; Ti -2.68 -1.35 5.54; N 2.05 4.11 4.35; Ti 0.24 2.50 -5.84; Si -3.34 -5.21 -1.47; N 4.58 -1.05 4.29; Ti -2.08 -1.69 -5.83; N 2.25 5.86 1.71; Si 2.60 1.07 -5.87; Si -0.96 -5.29 -3.77; Si 0.24 -3.09 -5.79; Ti 0.57 3.42 5.60; Ti 2.65 -1.66 -5.81; Ti 3.10 -1.78 5.57; Ti -3.38 4.52 -3.62; Ti 3.51 4.87 3.11; Si 3.69 5.68 0.62; N 0.32 0.09 6.85; Ti -3.94 1.22 5.51; Ti -1.41 -3.98 5.55; Ti -5.73 -3.71 -1.61; Ti -2.31 3.64 5.57; Ti 1.47 -4.17 5.56; Si 6.10 3.17 -1.79; Si -5.63 -2.34 -3.81; N -1.48 -5.64 4.30; Ti 3.43 3.21 5.55; Ti 4.71 0.58 5.52; N -1.29 -2.28 6.79; Si -2.11 3.86 -5.83; N -2.58 0.32 6.83; N -2.96 -6.45 1.88; N -0.95 2.71 6.84; N 1.59 -2.51 6.81; Si -4.44 -0.27 -5.96; N 1.93 2.47 6.83; N 3.20 -0.14 6.83; Si 2.68 3.86 -5.91; Si -2.06 -4.41 -5.84; N 4.93 3.92 4.28; N -5.67 -2.81 4.28; N 4.93 5.61 1.86; Si 5.05 -0.23 -5.84; Ti -4.52 2.45 -5.85; Si 0.15 5.20 -5.84; Si 2.70 -4.42 -5.87; Si 0.20 1.01 -7.82; Ti -5.74 -4.52 3.07; Ti -5.56 -1.15 5.53; Ti -4.31 -3.76 5.52; Si -4.49 -3.08 -5.87; Si 3.88 5.92 -3.78; Ti 0.31 -1.67 -7.86; Si -3.27 -6.50 -3.68; Ti 5.02 2.49 -5.93; Ti -1.22 -0.63 8.08; N -4.37 -5.43 4.32; N -4.19 -2.09 6.76; Si -2.10 -0.32 -7.97; N -3.82 2.93 6.76; Ti 0.41 1.77 8.11; Ti 1.65 -0.85 8.11; Ti 2.16 5.81 5.60; N -0.01 -4.92 6.79; Si 2.72 -0.30 -7.96; Ti 6.36 4.71 3.01; Si -5.46 -6.32 -1.42; Si 6.24 5.55 -1.43; N 0.69 5.08 6.84; Si -5.76 -5.18 -3.69; N 4.46 -2.73 6.80; N 4.82 2.24 6.75; Ti 6.23 4.58 -3.85; N 3.68 6.55 4.31; Ti -2.14 2.44 -8.05; Ti 0.08 -3.26 8.05; Ti -2.48 2.01 8.08; N -5.86 -6.17 1.84; Si 4.49 7.32 -1.47; N -2.89 -4.69 6.80; Si -2.14 -3.10 -7.94; Ti 3.29 1.54 8.00; Ti 2.58 2.44 -8.12; Si 2.68 -3.04 -7.92; Si 0.26 3.92 -7.99; Ti -4.55 -7.06 3.09; Ti -3.00 -6.37 5.56; Ti -2.80 -3.02 8.02; Ti -4.09 -0.43 8.05; Si 0.35 -4.36 -7.91; N 3.56 4.85 6.81; Ti 2.61 6.57 -5.87; Ti -0.81 4.39 8.07; Ti 2.96 -3.48 8.07; Ti 5.03 5.58 5.51; Ti 4.59 -1.07 8.05; Ti 2.09 4.13 8.11; Si -4.52 1.07 -8.10; N 1.85 0.80 9.13; Si 4.95 5.24 -5.95; Ti -4.48 -5.80 -5.81; N -1.18 1.10 9.25; Ti -4.50 -1.69 -8.07; Ti 5.18 7.30 2.97; N 0.08 -1.63 9.35; Si 4.98 1.09 -8.02; Ti 5.02 -1.63 -8.01; N -2.75 -1.35 9.31; Ti -5.98 -7.83 0.69; Si 2.55 5.16 -8.05; Si -4.49 3.89 -7.92; Ti -1.48 -5.64 8.06; N -5.81 -4.49 6.79; N 0.60 3.52 9.36; N 6.53 6.33 4.27; N -1.41 -3.99 9.11; Ti 1.40 0.40 -9.98; Si -4.40 -4.40 -7.96; Si -0.75 -1.08 -10.02; Ti -2.11 -5.81 -8.04; Si 6.07 7.28 -3.68; Ti 4.97 3.89 7.98; Si -0.95 1.32 -10.06; Ti -5.66 -2.81 8.00; N 1.47 -4.27 9.14; Ti -5.90 -6.15 5.60; N -4.06 1.32 9.27; N -2.30 3.68 9.26; Si 5.00 3.95 -8.05; Si 1.56 -2.38 -9.92; N 3.08 -1.82 9.72; N 6.43 4.64 6.73; N 3.57 3.12 9.28; Si 0.89 2.87 -10.06; N 6.68 8.01 1.79; Ti -4.40 -5.40 8.01; N -4.28 -3.73 9.09; N -6.03 -7.81 4.30; N 4.68 0.57 9.68; N -5.56 -1.19 9.17; Ti -0.88 -3.63 -10.14; N -4.51 -7.09 6.80; Ti -3.23 0.27 -10.34; Si -3.17 -2.40 -10.13; Si 3.81 -0.87 -10.16; Ti 3.69 6.50 8.02; Si 3.69 1.91 -10.36; N 2.25 5.75 9.30; Si -3.31 3.44 -10.12; N 5.17 7.28 6.76; Ti -1.04 4.52 -10.19; Si 1.40 -4.77 -10.13; Ti 3.87 -3.71 -10.16; Si -6.90 -7.20 -5.82; N -3.01 -6.26 9.32; Ti 5.03 6.63 -8.15; Si -4.53 -7.21 -7.95; Si -5.78 -0.92 -10.11; Ti 6.66 8.01 5.52; Si 1.65 6.20 -10.05; N 5.15 5.58 9.20; Ti 3.72 4.60 -10.38; Si -3.34 -5.24 -10.21; Ti 6.54 6.31 7.95; Ti -5.57 -3.74 -10.18; N -5.90 -6.13 9.20; Ti -6.04 -7.79 8.04; Si -5.68 -6.46 -10.10; Si 6.18 5.74 -10.46; N 6.66 7.95 9.09"}, "run_times": ["relaxations with the learned potential PET-MAD, which propose the guest's sites, 4 runs (96 to 253 atoms): 225 to 1,064 s each on 16 vCPUs (AMD EPYC).", "r²SCAN relaxation, 5 runs (96 to 97 atoms): 71 to 278 s each on 8 vCPUs (AMD EPYC).", "r²SCAN single point, with a search for lower electronic states, in the DFT code, 2 runs (96 to 97 atoms): 318 to 368 s each on 8 vCPUs (AMD EPYC).", "PBEsol stresses of the perfect crystal, for its lattice, in the DFT code (6 atoms): 76 s on 16 vCPUs (AMD EPYC).", "PBEsol single point, with a search for lower electronic states, in the DFT code, 2 runs (96 to 97 atoms): 182 to 226 s each on 8 vCPUs (AMD EPYC).", "RPBE stresses of the perfect crystal, for its lattice, in the DFT code (6 atoms): 59 s on 16 vCPUs (AMD EPYC).", "RPBE single point, with a search for lower electronic states, in the DFT code, 2 runs (96 to 97 atoms): 148 to 230 s each on 8 vCPUs (AMD EPYC).", "r²SCAN relaxation, 15 runs (253 to 254 atoms): 21 to 58 s each on one H100.", "r²SCAN relaxation, 13 runs (253 to 254 atoms): 355 to 1,265 s each on 16 vCPUs (AMD EPYC, AMD EPYC 9755, Intel Xeon).", "r²SCAN single point, with a search for lower electronic states, in the DFT code, 4 runs (253 to 254 atoms): 1,067 to 1,609 s each on 32 vCPUs (AMD EPYC, Intel Xeon).", "r²SCAN single point, with a search for lower electronic states, in the DFT code, 8 runs (253 to 254 atoms): 58 to 177 s each on one H100.", "PBEsol single point, with a search for lower electronic states, in the DFT code, 6 runs (253 to 254 atoms): 37 to 71 s each on one H100.", "PBEsol single point, with a search for lower electronic states, in the DFT code (253 atoms): 901 s on 32 vCPUs (Intel Xeon).", "RPBE single point, with a search for lower electronic states, in the DFT code, 6 runs (253 to 254 atoms): 40 to 96 s each on one H100.", "RPBE single point, with a search for lower electronic states, in the DFT code (253 atoms): 505 s on 32 vCPUs (AMD EPYC).", "r²SCAN single point, with a search for lower electronic states, in the DFT code, in which at least one calculation stopped for want of memory (253 atoms): 2,854 s on 32 vCPUs (Intel Xeon)."]}